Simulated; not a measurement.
{"formula": "NaCeSeS", "space_group": "R3m", "property": "orbital make-up of the electronic states", "method": {"name": "r²SCAN+rVV10, with Löwdin's projections of the states", "program": "our DFT code", "known_error": "In our tests on 61 crystals, our DFT code and VASP agreed within 0.05 eV on a centre and 1 point on a share nine times in ten, but another choice of orbitals often changes a share by 10 to 60% of itself, and typically moves a centre by 0.1 eV, or by 0.3 for an early metal's d and 0.7 for a metal's p."}, "notes": ["Our DFT code projects the states on free atoms' orbitals, made orthogonal by Löwdin's method, and our own script averages over energy, so counts and shares are approximate.", "A shell's centre is the mean energy of the middle 80% of its filled states, over all its element's atoms, and its marks are the means around their 10% and 90% points. Its count includes its share of the bonds, so a formally empty shell has one too.", "Energies are from the valence-band top, and states are counted down to −12 eV, or −17 for Ce 5d, Se 4p and S 3p. A shell may have gaps between its marks, so its centre is a mean and needn't be a level. Weight in a distant band can pull a mark far out, and the centre too.", "The shares of the highest filled and the lowest empty state are means over any states that are degenerate with them. Those within 0.3 eV can differ, since a flatter band nearby can outweigh that state.", "The rest of the states lies in shells that aren't named, such as most elements' outer s, or in no orbital, as between the atoms. Most metals' empty p shells aren't projected on, so their neighbours' counts and shares take in part of that weight.", "The d shell of Ce is wide enough to take in part of the neighbours' states, so its weight in the filled states can be too high.", "These states are calculated without spin–orbit coupling, which would split Ce 4f and Se 4p.", "The remaining notes are on the crystal's structure and ground state.", "r²SCAN leaves the 4f electron of trivalent Ce at the Fermi level, which can make an insulator a metal. A partly filled 4f shell has several states in r²SCAN, and a calculation can end in one that is up to 0.1 eV per atom above the lowest.", "r²SCAN+rVV10 can choose the wrong magnetic order, or give one to a crystal that really has none."], "caution": "The crystal's structure or ground state is in some doubt; see the notes after the results.", "structure": {"cell": {"a": 4.226, "c": 20.095}, "sites": [["Na", "3a", 0, 0, 0], ["Ce", "3a", 0, 0, 0.4944], ["Se", "3a", 0, 0, 0.2455], ["S", "3a", 0, 0, 0.7531]], "relaxed_in": "r²SCAN+rVV10", "starting_structure": "a calculated one from the Alexandria database"}, "values": {"filled_shells": {"Ce 5d": {"electrons_per_atom": 1.7, "centre_eV": null, "lower_mark_eV": null, "upper_mark_eV": -2.5}, "Ce 4f": {"electrons_per_atom": 1.2, "centre_eV": -0.31, "lower_mark_eV": -2.4, "upper_mark_eV": 0.0}, "Se 4p": {"electrons_per_atom": 4.8, "centre_eV": -2.76, "lower_mark_eV": -3.9, "upper_mark_eV": -2.1}, "S 3p": {"electrons_per_atom": 4.8, "centre_eV": -3.2, "lower_mark_eV": -4.1, "upper_mark_eV": -2.2}}, "shares_within_0.3_eV_of_the_valence_band_top_percent": {"Ce 4f": 99, "Ce 5d": 1}, "shares_within_0.3_eV_of_the_conduction_band_bottom_percent": {"Ce 4f": 86, "Ce 5d": 10, "Se 4p": 1, "S 3p": 1, "the rest": 2}, "shares_of_the_highest_filled_state_percent": {"Ce 4f": 100}, "shares_of_the_lowest_empty_state_percent": {"Ce 5d": 79, "S 3p": 5, "Ce 4f": 4, "Se 4p": 3, "the rest": 9}, "other_spins_edge_below_the_valence_band_top_eV": 1.79, "other_spins_edge_above_the_conduction_band_bottom_eV": 0.2, "top_and_bottom_have_opposite_spins": false}, "ground_state": {"method": "r²SCAN+rVV10", "program": "our DFT code", "energy_above_hull_meV_per_atom": 4, "magnetic_order": "ferromagnetic", "kind_of_order_is_decided_in_this_method": false}, "notes_on_the_results": {"notes": ["Part of Ce 5d lies far down, among the s bands, which pull its lower mark down to −12.1 eV, and can pull its centre too, which comes out at −4.17 eV, so neither is given as a value.", "The remaining notes are on the crystal's structure and ground state.", "The magnetic order is undecided, since the lowest states are too close to rank with confidence.", "The gap depends on the order: in r²SCAN+rVV10 and on the same k-points, another state, with opposed spins and no net moment, has a gap that is 0.11 eV wider.", "Beside the open 4f shell of trivalent Ce, the gap in r²SCAN+rVV10 usually opens at the 4f levels, and one of this size was typically a third of HSE06's in our tests."]}, "run_times": {"this_property": ["Our DFT code, r²SCAN+rVV10 single point with density of states (4 atoms, 8×8×8 k-mesh, 15×15×15 k-mesh for the density of states, spin-polarised): 51 s on 16 vCPUs (Intel Xeon)."]}}